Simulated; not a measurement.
{"formula": "CsAl(NH2)4", "space_group": "P4/n", "property": "infrared spectrum", "method": {"name": "r²SCAN+rVV10, from the harmonic vibrations at Γ and the Born charges, with the response to a field in r²SCAN", "program": "dft", "known_error": "In our tests of r²SCAN on 200 measured infrared and Raman lines of 41 crystals, half of the frequencies were within 1.6% and nine in ten within 7%, soft ones worst, but no intensity was compared with a measurement."}, "notes": ["By symmetry, the optical modes are 10Ag + 10Bg + 11Eg, seen in Raman spectra alone; 10Au + 10Eu, seen in infrared spectra alone; and 9Bu, seen in neither.", "Only a few kinds of bond are examined in naming a mode's motion, so it may also stretch others.", "The lines are at their harmonic, transverse frequencies. Stability away from Γ wasn't calculated. Intensities are areas, averaged over directions and for a mole of the formula as it's written. A relative one has the largest as 100, and is null where symmetry forbids the line. Brackets give the direction of the field that is absorbed. Only the main shares of the kinetic energy are given.", "Harmonic stretches of bonds to H lie several per cent above the real ones.", "The remaining notes are on the crystal's structure and ground state.", "The gap in r²SCAN+rVV10 is typically 20 to 30% too narrow, by our tests."], "caution": "Some of these results are doubtful; see the notes after them.", "values": {"infrared_active_lines": 20, "strongest_line_cm-1": 3554, "its_intensity_km_per_mol": 545, "total_intensity_km_per_mol": 4070, "highest_polar_longitudinal_frequency_cm-1": 3559, "lines": [{"frequency_cm-1": 50, "symmetry": "Eg", "relative_intensity": null, "raman_active": true, "kinetic_energy": "Cs 89%"}, {"frequency_cm-1": 50, "symmetry": "Ag", "relative_intensity": null, "raman_active": true, "kinetic_energy": "Cs 99%"}, {"frequency_cm-1": 77, "symmetry": "Au (∥ c)", "relative_intensity": 4, "raman_active": false, "kinetic_energy": "Cs 40%, N 36%, Al 18%"}, {"frequency_cm-1": 87, "symmetry": "Bg", "relative_intensity": null, "raman_active": true, "kinetic_energy": "N 62%, Al 31%", "motion": "shifts NH₂ groups"}, {"frequency_cm-1": 90, "symmetry": "Eu (⊥ c)", "relative_intensity": 31, "raman_active": false, "kinetic_energy": "N 43%, Cs 39%"}, {"frequency_cm-1": 108, "symmetry": "Bu", "relative_intensity": null, "raman_active": false, "kinetic_energy": "N 99%", "motion": "shifts NH₂ groups"}, {"frequency_cm-1": 113, "symmetry": "Ag", "relative_intensity": null, "raman_active": true, "kinetic_energy": "N 94%", "motion": "shifts NH₂ groups"}, {"frequency_cm-1": 116, "symmetry": "Eg", "relative_intensity": null, "raman_active": true, "kinetic_energy": "N 69%, Al 26%", "motion": "shifts NH₂ groups"}, {"frequency_cm-1": 123, "symmetry": "Eu (⊥ c)", "relative_intensity": 41, "raman_active": false, "kinetic_energy": "N 90%", "motion": "shifts NH₂ groups"}, {"frequency_cm-1": 135, "symmetry": "Eg", "relative_intensity": null, "raman_active": true, "kinetic_energy": "N 80%", "motion": "shifts NH₂ groups"}, {"frequency_cm-1": 181, "symmetry": "Bg", "relative_intensity": null, "raman_active": true, "kinetic_energy": "N 96%", "motion": "shifts NH₂ groups"}, {"frequency_cm-1": 189, "symmetry": "Au (∥ c)", "relative_intensity": 11, "raman_active": false, "kinetic_energy": "N 93%", "motion": "shifts NH₂ groups"}, {"frequency_cm-1": 227, "symmetry": "Bu", "relative_intensity": null, "raman_active": false, "kinetic_energy": "N 55%, H 45%", "motion": "shifts NH₂ groups"}, {"frequency_cm-1": 260, "symmetry": "Ag", "relative_intensity": null, "raman_active": true, "kinetic_energy": "N 73%, H 27%", "motion": "shifts NH₂ groups"}, {"frequency_cm-1": 279, "symmetry": "Eg", "relative_intensity": null, "raman_active": true, "kinetic_energy": "N 56%, Al 27%, H 18%", "motion": "shifts NH₂ groups"}, {"frequency_cm-1": 280, "symmetry": "Eu (⊥ c)", "relative_intensity": 41, "raman_active": false, "kinetic_energy": "N 57%, Al 25%, H 18%", "motion": "shifts NH₂ groups"}, {"frequency_cm-1": 298, "symmetry": "Bg", "relative_intensity": null, "raman_active": true, "kinetic_energy": "N 55%, H 28%, Al 17%", "motion": "shifts NH₂ groups"}, {"frequency_cm-1": 303, "symmetry": "Au (∥ c)", "relative_intensity": 3, "raman_active": false, "kinetic_energy": "N 51%, H 29%, Al 20%", "motion": "shifts NH₂ groups"}, {"frequency_cm-1": 404, "symmetry": "Bu", "relative_intensity": null, "raman_active": false, "kinetic_energy": "H 74%, N 26%", "motion": "turns NH₂ groups"}, {"frequency_cm-1": 429, "symmetry": "Ag", "relative_intensity": null, "raman_active": true, "kinetic_energy": "H 92%", "motion": "turns NH₂ groups"}, {"frequency_cm-1": 450, "symmetry": "Eu (⊥ c)", "relative_intensity": 87, "raman_active": false, "kinetic_energy": "H 95%", "motion": "turns NH₂ groups"}, {"frequency_cm-1": 462, "symmetry": "Eg", "relative_intensity": null, "raman_active": true, "kinetic_energy": "H 92%", "motion": "turns NH₂ groups"}, {"frequency_cm-1": 494, "symmetry": "Bg", "relative_intensity": null, "raman_active": true, "kinetic_energy": "H 96%", "motion": "turns NH₂ groups"}, {"frequency_cm-1": 508, "symmetry": "Au (∥ c)", "relative_intensity": 49, "raman_active": false, "kinetic_energy": "H 94%", "motion": "turns NH₂ groups"}, {"frequency_cm-1": 536, "symmetry": "Bu", "relative_intensity": null, "raman_active": false, "kinetic_energy": "H 100%", "motion": "turns NH₂ groups"}, {"frequency_cm-1": 566, "symmetry": "Bg", "relative_intensity": null, "raman_active": true, "kinetic_energy": "H 99%", "motion": "turns NH₂ groups"}, {"frequency_cm-1": 573, "symmetry": "Eu (⊥ c)", "relative_intensity": 41, "raman_active": false, "kinetic_energy": "H 94%", "motion": "turns NH₂ groups"}, {"frequency_cm-1": 578, "symmetry": "Eg", "relative_intensity": null, "raman_active": true, "kinetic_energy": "H 90%", "motion": "turns NH₂ groups"}, {"frequency_cm-1": 593, "symmetry": "Ag", "relative_intensity": null, "raman_active": true, "kinetic_energy": "N 69%, H 31%", "motion": "shifts NH₂ groups"}, {"frequency_cm-1": 601, "symmetry": "Bu", "relative_intensity": null, "raman_active": false, "kinetic_energy": "N 87%", "motion": "shifts NH₂ groups"}, {"frequency_cm-1": 625, "symmetry": "Au (∥ c)", "relative_intensity": 9, "raman_active": false, "kinetic_energy": "H 72%, N 23%", "motion": "turns NH₂ groups"}, {"frequency_cm-1": 636, "symmetry": "Ag", "relative_intensity": null, "raman_active": true, "kinetic_energy": "H 81%, N 19%", "motion": "turns NH₂ groups"}, {"frequency_cm-1": 650, "symmetry": "Eu (⊥ c)", "relative_intensity": 56, "raman_active": false, "kinetic_energy": "N 42%, H 37%, Al 21%", "motion": "stretches Al–N"}, {"frequency_cm-1": 679, "symmetry": "Eg", "relative_intensity": null, "raman_active": true, "kinetic_energy": "H 41%, N 37%, Al 22%", "motion": "stretches Al–N"}, {"frequency_cm-1": 705, "symmetry": "Bg", "relative_intensity": null, "raman_active": true, "kinetic_energy": "N 46%, H 28%, Al 26%", "motion": "stretches Al–N"}, {"frequency_cm-1": 718, "symmetry": "Au (∥ c)", "relative_intensity": 18, "raman_active": false, "kinetic_energy": "H 41%, N 31%, Al 28%", "motion": "stretches Al–N"}, {"frequency_cm-1": 722, "symmetry": "Eu (⊥ c)", "relative_intensity": 70, "raman_active": false, "kinetic_energy": "H 64%, Al 20%, N 16%", "motion": "turns NH₂ groups"}, {"frequency_cm-1": 731, "symmetry": "Bu", "relative_intensity": null, "raman_active": false, "kinetic_energy": "H 88%", "motion": "turns NH₂ groups"}, {"frequency_cm-1": 740, "symmetry": "Eg", "relative_intensity": null, "raman_active": true, "kinetic_energy": "H 66%, Al 19%", "motion": "turns NH₂ groups"}, {"frequency_cm-1": 744, "symmetry": "Ag", "relative_intensity": null, "raman_active": true, "kinetic_energy": "H 85%", "motion": "turns NH₂ groups"}, {"frequency_cm-1": 754, "symmetry": "Bg", "relative_intensity": null, "raman_active": true, "kinetic_energy": "H 60%, Al 24%, N 16%", "motion": "turns NH₂ groups"}, {"frequency_cm-1": 813, "symmetry": "Au (∥ c)", "relative_intensity": 71, "raman_active": false, "kinetic_energy": "H 70%, Al 18%", "motion": "turns NH₂ groups"}, {"frequency_cm-1": 1561, "symmetry": "Eu (⊥ c)", "relative_intensity": 39, "raman_active": false, "kinetic_energy": "H 91%", "motion": "bends NH₂ groups"}, {"frequency_cm-1": 1566, "symmetry": "Au (∥ c)", "relative_intensity": 13, "raman_active": false, "kinetic_energy": "H 90%", "motion": "bends NH₂ groups"}, {"frequency_cm-1": 1578, "symmetry": "Bg", "relative_intensity": null, "raman_active": true, "kinetic_energy": "H 91%", "motion": "bends NH₂ groups"}, {"frequency_cm-1": 1582, "symmetry": "Bu", "relative_intensity": null, "raman_active": false, "kinetic_energy": "H 93%", "motion": "bends NH₂ groups"}, {"frequency_cm-1": 1583, "symmetry": "Eg", "relative_intensity": null, "raman_active": true, "kinetic_energy": "H 91%", "motion": "bends NH₂ groups"}, {"frequency_cm-1": 1614, "symmetry": "Ag", "relative_intensity": null, "raman_active": true, "kinetic_energy": "H 92%", "motion": "bends NH₂ groups"}, {"frequency_cm-1": 3457, "symmetry": "Ag", "relative_intensity": null, "raman_active": true, "kinetic_energy": "H 96%", "motion": "stretches N–H symmetrically"}, {"frequency_cm-1": 3462, "symmetry": "Au (∥ c)", "relative_intensity": 13, "raman_active": false, "kinetic_energy": "H 95%", "motion": "stretches N–H symmetrically"}, {"frequency_cm-1": 3463, "symmetry": "Eg", "relative_intensity": null, "raman_active": true, "kinetic_energy": "H 96%", "motion": "stretches N–H symmetrically"}, {"frequency_cm-1": 3466, "symmetry": "Bu", "relative_intensity": null, "raman_active": false, "kinetic_energy": "H 96%", "motion": "stretches N–H symmetrically"}, {"frequency_cm-1": 3467, "symmetry": "Eu (⊥ c)", "relative_intensity": 24, "raman_active": false, "kinetic_energy": "H 96%", "motion": "stretches N–H symmetrically"}, {"frequency_cm-1": 3474, "symmetry": "Bg", "relative_intensity": null, "raman_active": true, "kinetic_energy": "H 96%", "motion": "stretches N–H symmetrically"}, {"frequency_cm-1": 3553, "symmetry": "Bg", "relative_intensity": null, "raman_active": true, "kinetic_energy": "H 92%", "motion": "stretches N–H antisymmetrically"}, {"frequency_cm-1": 3553, "symmetry": "Ag", "relative_intensity": null, "raman_active": true, "kinetic_energy": "H 92%", "motion": "stretches N–H antisymmetrically"}, {"frequency_cm-1": 3554, "symmetry": "Eu (⊥ c)", "relative_intensity": 100, "raman_active": false, "kinetic_energy": "H 92%", "motion": "stretches N–H antisymmetrically"}, {"frequency_cm-1": 3556, "symmetry": "Au (∥ c)", "relative_intensity": 25, "raman_active": false, "kinetic_energy": "H 92%", "motion": "stretches N–H antisymmetrically"}, {"frequency_cm-1": 3557, "symmetry": "Eg", "relative_intensity": null, "raman_active": true, "kinetic_energy": "H 92%", "motion": "stretches N–H antisymmetrically"}, {"frequency_cm-1": 3560, "symmetry": "Bu", "relative_intensity": null, "raman_active": false, "kinetic_energy": "H 92%", "motion": "stretches N–H antisymmetrically"}]}, "structure": {"origin_choice": 2, "cell": {"a": 7.392, "c": 5.208}, "sites": [["Cs", "2c", 0.25, 0.25, 0.2486], ["Al", "2a", 0.25, 0.75, 0], ["N", "8g", 0.0763, 0.6696, 0.2284], ["H", "8g", 0.0341, 0.4101, 0.7958], ["H", "8g", 0.0702, 0.7279, 0.4043]], "relaxed_in": "r²SCAN+rVV10", "starting_structure": "a calculated one from the Materials Project"}, "ground_state": {"method": "r²SCAN+rVV10", "program": "dft", "energy_above_hull_meV_per_atom": 0, "magnetic_order": "none"}, "notes_on_the_results": {"notes": ["The second strongest line, at 450 cm⁻¹, is 87% as strong as the strongest, so a small error could make them change places.", "The Born charges, as means over directions and each element's atoms, are 1.30 for Cs, 2.35 for Al, −1.42 for N and 0.25 for H."]}, "run_times": {"this_property": ["r²SCAN+rVV10 finite-difference Γ-point phonons with their ground state (28 atoms, 45 k-points): 64 s on 16 vCPUs (AMD EPYC).", "r²SCAN DFPT permittivity and Born charges with their ground state (28 atoms, 45 k-points, further k-points of its own for the field's response): 12 s on 16 vCPUs (AMD EPYC).", "Together these used 20 vCPU-minutes."]}}